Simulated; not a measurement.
{"formula": "FeB2", "space_group": "Pmmn", "property": "orbital make-up of the electronic states", "method": {"name": "r²SCAN, with Löwdin's projections of the states", "program": "our DFT code", "known_error": "In our tests on 61 crystals, our DFT code and VASP agreed within 0.05 eV on a centre and 1 point on a share nine times in ten, but another choice of orbitals often changes a share by 10 to 60% of itself, and typically moves a centre by 0.1 eV, or by 0.3 for an early metal's d and 0.7 for a metal's p."}, "notes": ["Our DFT code projects the states on free atoms' orbitals, made orthogonal by Löwdin's method, and our own script averages over energy, so counts and shares are approximate.", "A shell's centre is the mean energy of the middle 80% of its filled states, over all its element's atoms, and its marks are the means around their 10% and 90% points. Its count includes its share of the bonds, so a formally empty shell has one too.", "Energies are from the Fermi level, and states are counted down to −12 eV, or −17 for B 2p. A shell may have gaps between its marks, so its centre is a mean and needn't be a level. Weight in a distant band can pull a mark far out, and the centre too.", "Densities of states are of both spins, and are converged to about 5%, except beside narrow peaks and in dips. Those at the Fermi level are averaged over about 0.1 eV, so beside a steep edge they take in its tail.", "The rest of the states lies in shells that aren't named, such as most elements' outer s, or in no orbital, as between the atoms. Most metals' empty p shells aren't projected on, so their neighbours' counts and shares take in part of that weight.", "The remaining notes are on the crystal's structure and ground state.", "r²SCAN puts the magnetic metals Cr, Fe and Co too low in energy beside many of their compounds, so one that has been made can seem unstable, most of all where that element is among its competing phases."], "caution": "The crystal's structure or ground state is in some doubt; see the notes after the results.", "structure": {"origin_choice": 2, "cell": {"a": 2.799, "b": 4.355, "c": 3.737}, "sites": [["Fe", "2a", 0.25, 0.25, 0.1511], ["B", "4e", 0.25, 0.0439, 0.6426]], "relaxed_in": "r²SCAN", "starting_structure": "a calculated one from the Alexandria database"}, "values": {"filled_shells": {"Fe 3d": {"electrons_per_atom": 6.8, "centre_eV": -2.94, "lower_mark_eV": -5.8, "upper_mark_eV": -0.9}, "B 2p": {"electrons_per_atom": 2.4, "centre_eV": -5.55, "lower_mark_eV": -10.9, "upper_mark_eV": -2.6}}, "states_at_the_fermi_level_per_eV_per_atom": 0.18, "mean_states_per_eV_per_atom_in_ranges_from_the_fermi_level": {"−1.5 to 0 eV": 0.38, "−0.3 to 0 eV": 0.13, "0 to 0.3 eV": 0.33, "0 to 1.5 eV": 0.53}, "shares_at_the_fermi_level_percent": {"Fe 3d": 70, "B 2p": 26, "the rest": 4}, "states_at_the_fermi_level_per_eV_per_atom_of_its_element": {"Fe 3d": 0.38, "B 2p": 0.069}}, "ground_state": {"method": "r²SCAN", "program": "our DFT code", "energy_above_hull_meV_per_atom": 65, "magnetic_order": "antiferromagnetic"}, "notes_on_the_results": {"notes": ["Within 1.5 eV of the Fermi level the density of states, per eV and atom and averaged over about 0.1 eV, is highest (0.74) at +0.85 eV. It stays above half of that from +0.18 to +1.43 eV. Within 1.5 eV of the Fermi level it is lowest (0.12) at −0.25 eV.", "The remaining notes are on the crystal's structure and ground state.", "Another structure of this formula, one from the Materials Project in space group Pnma, lies 25 meV per atom below the crystal.", "DFT often gives a metal weak moments that the real one lacks, so this one's may not be real."]}, "run_times": {"this_property": ["Our DFT code, r²SCAN single point with density of states (12 atoms, 520 k-points, 3,105-point k-mesh for the density of states, spin-polarised): 18 s on 16 vCPUs (AMD EPYC)."]}}